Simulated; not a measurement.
{"formula": "Cu2WTe4", "space_group": "P-42m", "property": "large polarons", "method": {"name": "r²SCAN+rVV10, by Fröhlich's model and Feynman's solution of it, from the band masses, the Born charges and the vibrations at Γ, with the response to a field in r²SCAN", "program": "dft", "known_error": "In our tests on six simple semiconductors and halides, the electrons' coupling lay within 20% of the value that follows from measurements in five (listed by Devreese, arXiv:cond-mat/0004497) and was half of it in CuCl (whose measured phonon we took from memory), and holes, edges of d or f bands and compounds of Pb, Bi or Po weren't tested."}, "notes": ["Spin–orbit coupling is left out. Where an edge is made of the levels of W or Te, other than s levels, it can change that carrier's mass severalfold, and the other values change with the mass.", "Masses are in electron masses, at the polar phonons' energy from each band edge, and α is the Fröhlich coupling. The model leaves out short-range forces, which can trap a carrier whatever its α.", "The remaining notes are on the crystal's structure and ground state.", "r²SCAN+rVV10 puts Cu's and Ag's filled d levels too high, so such a compound's gap is typically 0.6 to 1.1 eV too narrow, and can close."], "caution": "Some of these results are doubtful; see the notes after them.", "structure": {"cell": {"a": 5.734, "c": 6.03}, "sites": [["Cu", "2e", 0.5, 0, 0], ["W", "1a", 0, 0, 0], ["Te", "4n", 0.2499, 0.2499, 0.2611]], "relaxed_in": "r²SCAN+rVV10", "starting_structure": "a guess, made by putting other elements into another crystal's structure, and relaxing or resizing it with learned potentials"}, "values": {"electron_frohlich_coupling": 0.262, "electron_polaron_binding_meV": 3.5, "electron_polaron_mass_m_e": 1.0, "hole_frohlich_coupling": 0.247, "hole_polaron_binding_meV": 3.1, "hole_polaron_mass_m_e": 0.64, "mean_longitudinal_polar_phonon_meV": 13}, "ground_state": {"method": "r²SCAN+rVV10", "program": "dft", "energy_above_hull_meV_per_atom": 45, "magnetic_order": "none"}, "notes_on_the_results": {"notes": ["ε∞ is 9.19 and ε₀ is 9.91, and 1/ε∞ − 1/ε₀, as a mean over directions, is 0.00802. The longitudinal polar modes that screen most lie between 7 and 30 meV. One mean stands for them only roughly.", "Electrons, at X: the conductivity mass is 0.99, and α uses ⟨√m⟩² = 1.0. Summed over the polar modes, α is 0.26, and with a mean phonon of 13 meV the length √(ħ/2mω) is 16.8 Å. The polaron is bound by 3.5 meV, and its mass is 1.0. With the band's anisotropy, the coupling is taken to add to the polaron's mass as α = 0.29 would in a round band.", "Holes, at A: the conductivity mass is 0.61, and α uses ⟨√m⟩² = 0.73. Summed over the polar modes, α is 0.25, and with a mean phonon of 13 meV the length √(ħ/2mω) is 20.3 Å. The polaron is bound by 3.1 meV, and its mass is 0.64. With the band's anisotropy, the coupling is taken to add to the polaron's mass as α = 0.28 would in a round band. By direction and band, the masses run from about 0.43 to 3.7 or more, so one mass stands for them only roughly.", "With so narrow a calculated gap, ε∞ and a light band's mass can be far off, and the polarons' values with them.", "The remaining notes are on the crystal's structure and ground state.", "Another structure of this formula, one built by analogy with a form of Cu₂WSe₄, in space group I-42m, lies 10 meV per atom below the crystal."]}, "run_times": {"this_property": ["r²SCAN+rVV10 finite-difference Γ-point phonons with their ground state (7 atoms, 108 k-points): 58 s on 16 vCPUs (Intel Xeon).", "r²SCAN DFPT permittivity and Born charges with their ground state (7 atoms, 108 k-points, further k-points of its own for the field's response): 32 s on 16 vCPUs (Intel Xeon).", "r²SCAN+rVV10 single point with band energies, 3 runs (7 atoms, 108 k-points): from 13 s (bands at 3 k-points) to 30 s (bands at 56 k-points) on 4 vCPUs (Intel Xeon), summing to 71 s.", "Together these used 29 vCPU-minutes."]}}